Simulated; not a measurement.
{"formula": "YPS4", "space_group": "P2_1/c", "property": "one free layer's structure and bands, and the energy to peel it off the crystal", "method": {"name": "r²SCAN+rVV10, with HSE06 for the gap that is marked so", "program": "dft", "known_error": "In our tests its exfoliation energies lay within the wide scatter of measurements for three crystals and 35% under the one measurement for a fourth, the gaps of 11 monolayers were on average a fifth narrower than tunnelling spectra give on a substrate (which itself narrows them), and the ionisation energies of three dichalcogenides were within 0.15 eV of the usual values on a substrate, so that with the narrow gaps their affinities came out 0.4 to 0.6 eV too large, while wide-gap BN's ionisation energy was 1.5 eV too small. Those tests were all without HSE06."}, "notes": ["The layer's values leave out spin–orbit coupling.", "The shortest contact between the crystal's layers is S–S.", "The layer was relaxed with about 14 Å of vacuum between its images, keeping its symmetry, and wasn't tested for distortions or unstable vibrations. Its cell is converged to about 0.3% by its stress, with any steps made between relaxations in fixed cells.", "The space group and the ground state are the bulk crystal's, as are the sizes of the errors in the later notes, though their warnings about the method hold for the layer too.", "The remaining notes are on the crystal's structure and ground state.", "The gap in r²SCAN+rVV10 is typically 20 to 30% too narrow, by our tests."], "caution": "Some of these results are doubtful; see the notes after them.", "values": {"exfoliation_energy_meV_per_Å2": 14.4, "exfoliation_energy_meV_per_atom": 49, "layer_band_gap_eV": 2.69, "layer_gap_is_direct": true, "layer_valence_top_at": "Γ", "layer_conduction_bottom_at": "Γ", "layer_band_gap_hse06_eV": 3.38, "layer_ionisation_energy_eV": 6.84, "layer_electron_affinity_eV": 4.16, "layer_magnetic_order": "none", "layer_thickness_between_outermost_nuclei_Å": 5.24, "layer_strain_when_freed_percent": {"least": -0.3, "greatest": 0.1}, "layer_spacing_in_the_crystal_Å": 6.93, "shortest_contact_between_layers_Å": 3.59}, "structure": {"free_layer": {"layer_group_in_its_standard_setting": "p2_1/b11", "cell": {"a": 6.477, "b": 12.635, "gamma": 90.0}, "columns": ["element", "x", "y", "height_Å"], "atoms": [["Y", 0.6871, 0.144, -0.423], ["Y", 0.8129, 0.644, -0.423], ["Y", 0.1871, 0.356, 0.423], ["Y", 0.3129, 0.856, 0.423], ["P", 0.7324, 0.394, -1.433], ["P", 0.7676, 0.894, -1.433], ["P", 0.2324, 0.106, 1.433], ["P", 0.2676, 0.606, 1.433], ["S", 0.7485, 0.5209, -2.618], ["S", 0.7515, 0.0209, -2.618], ["S", 0.5433, 0.7826, -1.794], ["S", 0.9567, 0.2826, -1.794], ["S", 0.0352, 0.8085, -1.679], ["S", 0.4648, 0.3084, -1.679], ["S", 0.2362, 0.5628, -0.557], ["S", 0.2638, 0.0628, -0.557], ["S", 0.7362, 0.9372, 0.557], ["S", 0.7638, 0.4372, 0.557], ["S", 0.5352, 0.6915, 1.679], ["S", 0.9648, 0.1916, 1.679], ["S", 0.0433, 0.7174, 1.794], ["S", 0.4567, 0.2174, 1.794], ["S", 0.2485, 0.9791, 2.618], ["S", 0.2515, 0.4791, 2.618]], "relaxed_in": "r²SCAN+rVV10"}, "bulk_crystal": {"cell": {"a": 8.265, "b": 6.468, "c": 12.674, "beta": 122.96}, "sites": [["Y", "4e", 0.063, 0.1798, 0.1662], ["P", "4e", 0.205, 0.2274, 0.4668], ["S", "4e", 0.0811, 0.7388, 0.5903], ["S", "4e", 0.2391, 0.5425, 0.8949], ["S", "4e", 0.2568, 0.0507, 0.8727], ["S", "4e", 0.3775, 0.2474, 0.6541]], "relaxed_in": "r²SCAN+rVV10", "starting_structure": "a calculated one from the Open Quantum Materials Database"}}, "ground_state": {"method": "r²SCAN+rVV10", "program": "dft", "energy_above_hull_meV_per_atom": 11, "magnetic_order": "none"}, "notes_on_the_results": {"notes": ["Where the edges lie is less sure than the gap, since other valleys may come close.", "In HSE06, by the DFT code, at the same positions and without spin–orbit coupling, the layer's gap is 3.38 eV, direct or nearly so. The crystal's gap in HSE06 is 3.16 eV.", "The remaining notes are on the crystal's structure and ground state.", "The crystal lies 11 meV per atom above another structure of this formula, a measured one (COD 1536859) in space group I4_1/acd."]}, "run_times": {"this_property": ["r²SCAN+rVV10 single point, 13 runs (24 atoms): from 8 s (32 k-points) to 12 s (8 k-points, cell with vacuum) on 16 vCPUs (AMD EPYC), summing to 2.0 min.", "r²SCAN+rVV10 relaxation in a fixed cell, 4 runs (24 atoms, 8 k-points, cell with vacuum): from 18 s (4 steps) to 23 s (6 steps) on 16 vCPUs (AMD EPYC), summing to 82 s.", "r²SCAN+rVV10 single point with band energies, 2 runs (24 atoms, 8 k-points, cell with vacuum): 19 s (bands at 12 k-points) and 28 s (bands at 32 k-points) on 16 vCPUs (AMD EPYC).", "HSE06 single point with band energies, 2 runs (24 atoms, bands at 1 k-point): 16 s (18 k-points) and 23 s (4 k-points, cell with vacuum) on 32 vCPUs (AMD EPYC).", "Together these used 88 vCPU-minutes."]}}